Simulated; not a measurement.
{"formula": "HfPd9Ag2", "space_group": "P4/mmm", "property": "relaxed structure and formation energy", "method": {"name": "r²SCAN", "program": "dft", "known_error": "On alloys and other crystals with few anions or none in our tests, it missed measured formation enthalpies by 0.05 eV per atom and volumes by 1.5% on average. Its competing phases and elements may have used any of our builds. Put on one zero, their energies agreed within 0.13 meV per atom in nine of ten, but about one magnetic run in fifty ended in another state."}, "notes": ["A learned potential took the relaxation's first steps, and DFT finished it. No distortion of lower symmetry was looked for, except any that an order of spins or orbitals brings, so the crystal may be unstable against one.", "The values with spin–orbit coupling rest on a further run, with no atom moved. All the others leave it out.", "The hull is built from a list of measured and predicted phases of these elements, in the same method. Most of those were relaxed by a learned potential and then loosely by DFT, which in a few left the potential's cell as it was.", "In our tests the cohesive energies of 22 transition metals missed by 0.4 eV per atom on average, and a compound carries its elements' errors in proportion.", "The states at the Fermi level are averaged over about 0.1 eV.", "A label such as Pd1 counts that element's sites, in the structure's order.", "The formation energy is relative to hcp Hf, fcc Pd (ferromagnetic in r²SCAN, unlike the real metal; the moments lower that metal by about 10 meV per Pd atom) and fcc Ag.", "Our list of phases has no other structure of this formula, so none was compared."], "structure": {"cell": {"a": 3.982, "c": 11.81}, "sites": [["Hf", "1a", 0, 0, 0], ["Pd", "1c", 0.5, 0.5, 0], ["Pd", "2e", 0, 0.5, 0.5], ["Pd", "2h", 0.5, 0.5, 0.3317], ["Pd", "4i", 0, 0.5, 0.164], ["Ag", "2g", 0, 0, 0.335]], "relaxed_in": "r²SCAN", "before_relaxation": {"source": "a calculated one from the Alexandria database", "space_group": "P4/mmm", "cell": {"a": 4.011, "c": 11.982}, "sites": [["Hf", "1a", 0, 0, 0], ["Pd", "1c", 0.5, 0.5, 0], ["Pd", "2e", 0, 0.5, 0.5], ["Pd", "2h", 0.5, 0.5, 0.3316], ["Pd", "4i", 0, 0.5, 0.1633], ["Ag", "2g", 0, 0, 0.3345]]}}, "values": {"formation_energy_eV_per_atom": -0.331, "energy_above_hull_meV_per_atom": 28, "cohesive_energy_eV_per_atom": 4.41, "band_gap_eV": 0.0, "states_at_fermi_level_per_eV_per_atom": 0.73, "unenhanced_sommerfeld_coefficient_mJ_per_K2_per_mol_of_atoms": 1.73, "density_g_per_cm3": 11.99, "volume_Å3_per_atom": 15.6, "magnetic_order": "none", "formation_energy_with_spin_orbit_eV_per_atom": -0.33, "band_gap_with_spin_orbit_eV": 0.0, "states_at_fermi_level_with_spin_orbit_per_eV_per_atom": 0.72, "dimensions_of_bonding": 3, "is_polar": false, "nearest_neighbours_Å": {"Hf–Pd": 2.78, "Pd–Pd": 2.78, "Pd–Ag": 2.79}, "neighbours": {"Hf": "12 Pd (8 at 2.78 and 4 at 2.82 Å) [cuboctahedron]", "Pd1": "8 Pd at 2.78 Å and 4 Hf at 2.82 Å [cuboctahedron]", "Pd2": "4 Ag at 2.79 Å and 8 Pd (4 at 2.81 and 4 at 2.82 Å) [cuboctahedron]", "Pd3": "8 Pd at 2.81 Å and 4 Ag at 2.82 Å [cuboctahedron]", "Pd4": "2 Hf at 2.78 Å, 8 Pd (2 at 2.78, 2 at 2.81 and 4 at 2.82 Å) and 2 Ag at 2.84 Å [cuboctahedron]", "Ag": "12 Pd (4 at 2.79, 4 at 2.82 and 4 at 2.84 Å) [cuboctahedron]"}, "shortest_distances_of_other_pairs_Å": {"Ag–Ag": 3.9, "Hf–Ag": 3.96, "Hf–Hf": 3.98}, "lowest_mixture_of_other_formulas": [{"formula": "HfPd8", "space_group": "I4/mmm", "share_of_atoms": 0.5, "formation_energy_eV_per_atom": -0.453, "structure_is_from": "Alexandria"}, {"formula": "PdAg", "space_group": "R-3m", "share_of_atoms": 0.333, "formation_energy_eV_per_atom": -0.076, "structure_is_from": "the Materials Project"}, {"formula": "HfPd5", "space_group": "Cmmm", "share_of_atoms": 0.167, "formation_energy_eV_per_atom": -0.64, "structure_is_from": "the Materials Project"}], "energy_above_that_mixture_meV_per_atom": 28}, "notes_on_the_results": {"notes": ["No lower state came from starting with parallel or opposed spins."]}, "run_times": {"relaxation_and_ground_state": ["The learned potential PET-MAD, first guess at the structure, which DFT may not use (12 atoms): 15 s on 4 vCPUs (Intel Xeon).", "r²SCAN single point, 9 runs (12 atoms): from 7 s (243 k-points, light settings) to 22 s (243 k-points, spin-polarised, light settings) on 4 vCPUs, summing to 2.1 min.", "r²SCAN single point, 4 runs (spin-polarised, light settings): from 20 s (12 atoms, 243 k-points) to 45 s (24 atoms, 100 k-points) on 16 vCPUs (Intel Xeon), summing to 2.1 min.", "r²SCAN relaxation, 2 runs (12 atoms): 10 s (196 k-points, 5 steps) and 13 s (486 k-points, 4 steps) on 16 vCPUs (Intel Xeon).", "r²SCAN single point with band energies (12 atoms, 256 k-points, bands at 126 k-points): 17 s on 16 vCPUs (Intel Xeon).", "r²SCAN single point with density of states (12 atoms, 150 k-points, 1,200-point k-mesh for the density of states): 21 s on 16 vCPUs (Intel Xeon).", "r²SCAN+SOC single point with density of states (12 atoms, 150 k-points, 1,200-point k-mesh for the density of states): 28 s on 16 vCPUs (AMD EPYC).", "Together these used 66 vCPU-minutes."]}}